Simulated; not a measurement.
{"formula": "Ba6PdIn", "space_group": "C2/m", "property": "orbital make-up of the electronic states", "method": {"name": "r²SCAN+rVV10, with Löwdin's projections of the states", "program": "our DFT code", "known_error": "In our tests on 61 crystals, our DFT code and VASP agreed within 0.05 eV on a centre and 1 point on a share nine times in ten, but another choice of orbitals often changes a share by 10 to 60% of itself, and typically moves a centre by 0.1 eV, or by 0.3 for an early metal's d and 0.7 for a metal's p."}, "notes": ["Our DFT code projects the states on free atoms' orbitals, made orthogonal by Löwdin's method, and our own script averages over energy, so counts and shares are approximate.", "The remaining notes are on the crystal's structure and ground state.", "r²SCAN+rVV10 can give a metal moments that are too large, or that the real one lacks, and can choose the wrong order."], "caution": "Some of these results are doubtful; see the notes after them.", "structure": {"cell": {"a": 8.519, "b": 13.262, "c": 7.91, "beta": 106.76}, "sites": [["Ba", "4i", 0.2673, 0, 0.7958], ["Ba", "8j", 0.1919, 0.166, 0.2578], ["Pd", "2a", 0, 0, 0], ["In", "2d", 0, 0.5, 0.5]], "relaxed_in": "r²SCAN+rVV10", "starting_structure": "a calculated one from the Alexandria database"}, "values": {"filled_shells": null, "shares_at_the_fermi_level_percent": null}, "ground_state": {"method": "r²SCAN+rVV10", "program": "our DFT code", "energy_above_hull_meV_per_atom": 108, "magnetic_order": "ferromagnetic", "kind_of_order_is_decided_in_this_method": false}, "notes_on_the_results": {"notes": ["A run for this analysis departs from the ground state's: a moment differs by 1.31 μB. So one of the two isn't converged, or they are in different states. For that reason its figures, which follow, don't count as the crystal's values. Filled states per atom, of the shells that this analysis covers, with their centre, and in brackets their mean energies around the 10% and the 90% mark: Ba 5p, 6.0 electrons at −14.58 eV (−14.80 to −14.38); Pd 4d, 9.7 electrons at −3.22 eV (−3.27 to −3.14); In 5s, 1.8 electrons at −5.05 eV (−5.16 to −3.11); In 5p, 3.3 electrons at −0.83 eV (−3.21 to −0.13). Energies are from the Fermi level, and states are counted down to −12 eV, or −17 for Ba 5p, In 5s and In 5p. A shell may have gaps between its marks, and a little weight in a distant band can pull either one far out.", "A run for this analysis departs from the ground state's: a moment differs by 1.31 μB. So one of the two isn't converged, or they are in different states. For that reason its figures, which follow, don't count as the crystal's values. States at the Fermi level, per eV and per atom of each element: Ba 5d 0.742, Pd 4d 0.037, In 5s 0.018 and In 5p 1.028. So the states there are 67% Ba 5d, 1% Pd 4d, 16% In 5p and 16% in other orbitals. The d shell of Ba is wide enough to take in part of its neighbours' states, so its share can be too high. All the states, of both spins, per eV and atom: 0.827 at the Fermi level. Below it they average 1.111 over 0.3 eV and 0.871 over 1.5 eV, and above it 1.223 and 1.555. Averaged over about 0.1 eV, the curve that gives those means has 1.283 at its own Fermi level, so the figures at the Fermi level depend much on how the states are smeared and sampled. Within 1.5 eV of the Fermi level, and averaged over about 0.1 eV, that density is highest (2.27) at +0.60 eV, and stays above half of that from −0.13 to +1.38 eV. It is lowest (0.41) at the lower end of that range."]}, "run_times": {"this_property": ["Our DFT code, r²SCAN+rVV10 single point with density of states, 8 runs (8 atoms, 900-point k-mesh for the density of states, spin-polarised): from 4.7 min (5×5×5 k-mesh) to 12 min (448 k-points) on 16 vCPUs, summing to 68 min.", "Of these, the runs added for the analysis of the shells (methods run: r²SCAN+rVV10) used 6.8 vCPU-hours.", "Of these, the runs added for the analysis of the Fermi level (methods run: r²SCAN+rVV10) used 11 vCPU-hours.", "A calculation may also rest on runs that weren't added for it."]}}